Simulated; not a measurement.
{"formula": "Ba2CaYCo8O14", "space_group": "P1", "property": "magnetic ground state among collinear orders", "method": {"name": "r²SCAN+U (U = 2.3 eV on Co)", "program": "dft", "known_error": "On oxides and halides with a U in our tests, it told rightly whether a magnet has a net moment or is an antiferromagnet in 158 of 184, missed measured ordered moments by 0.3 μB on average, and gave an order to 10 of 11 that really have none. Its competing phases and elements may have used any of our builds. Put on one zero, their energies agreed within 0.13 meV per atom in nine of ten, but about one magnetic run in fifty ended in another state."}, "notes": ["The moments are spins alone, and a site's is that within a sphere whose radius is about 0.4 of its atom's shortest bond.", "A label such as Co6 counts that element's sites, in the structure's order.", "In our tests on oxides, the gap in r²SCAN with a U missed measured ones by 0.5 eV on average, and was about as often too wide as too narrow.", "With a U, an order of the d orbitals can distort a crystal far more than it really does."], "caution": "Some of these results are doubtful; see the notes after them.", "values": {"magnetic_order": "antiferromagnetic", "kind_of_order_is_decided_in_this_method": true, "net_moment_μB_per_formula_unit": 0.0, "site_moments_μB": {"Co6": [2.39, -2.39], "Co5": [2.77, -2.77], "Co4": [2.76, -2.76], "Co2": [2.73, -2.73], "Co3": [2.38, -2.38], "Co8": [2.39, -2.39], "Co1": [2.4, -2.4], "Co7": [2.39, -2.39], "O4": [0.13, -0.13], "O3": [0.11, -0.11], "O12": [0.16, -0.16], "O9": [0.04, -0.04], "O8": [0.07, -0.07], "O7": [0.15, -0.15], "O14": [0.13, -0.13], "O5": [0.13, -0.13], "O13": [0.16, -0.16], "O2": [0.19, -0.19], "O11": [0.19, -0.19]}, "list_of_orders": [{"order": "the ground state's order (spins opposed in all of the Co1–Co4 pairs at 3.05 Å, all of the Co4–Co6 pairs at 3.07 Å, all of the Co2–Co8 pairs at 3.08 Å, all of the Co2–Co3 pairs at 3.09 Å, all of the Co6–Co7 pairs at 3.13 Å and all of the Co2–Co4 pairs at 3.21 Å)", "energy_meV_per_magnetic_atom": -67}, {"order": "spins opposed in all of the Co1–Co4 pairs at 3.05 Å, all of the Co4–Co6 pairs at 3.07 Å, all of the Co2–Co8 pairs at 3.08 Å, all of the Co2–Co3 pairs at 3.09 Å, none of the Co6–Co7 pairs at 3.13 Å and all of the Co2–Co4 pairs at 3.21 Å", "energy_meV_per_magnetic_atom": -67}, {"order": "spins opposed in all of the Co1–Co4 pairs at 3.05 Å, all of the Co4–Co6 pairs at 3.07 Å, none of the Co2–Co8 pairs at 3.08 Å, all of the Co2–Co3 pairs at 3.09 Å, none of the Co6–Co7 pairs at 3.13 Å and all of the Co2–Co4 pairs at 3.21 Å", "energy_meV_per_magnetic_atom": -64}, {"order": "parallel spins", "energy_meV_per_magnetic_atom": 0}]}, "structure": {"cell": {"a": 6.273, "b": 6.333, "c": 10.253, "alpha": 89.43, "beta": 89, "gamma": 60.52}, "sites": [["Ba", "1a", 0, 0, 0], ["Ba", "1a", 0.3128, 0.3357, 0.4889], ["Ca", "1a", 0.9898, 0.0112, 0.6224], ["Y", "1a", 0.3217, 0.3372, 0.1239], ["Co", "1a", 0.3171, 0.8264, 0.3108], ["Co", "1a", 0.4728, 0.5086, 0.8075], ["Co", "1a", 0.4993, 0.0139, 0.8057], ["Co", "1a", 0.6444, 0.6763, 0.5517], ["Co", "1a", 0.6551, 0.6703, 0.0556], ["Co", "1a", 0.8118, 0.861, 0.3086], ["Co", "1a", 0.837, 0.334, 0.3076], ["Co", "1a", 0.9959, 0.4902, 0.8065], ["O", "1a", 0.1397, 0.6798, 0.2361], ["O", "1a", 0.1511, 0.6878, 0.7722], ["O", "1a", 0.1864, 0.1672, 0.2663], ["O", "1a", 0.1942, 0.1878, 0.7176], ["O", "1a", 0.3312, 0.7571, 0.496], ["O", "1a", 0.4581, 0.5479, 0.9929], ["O", "1a", 0.4908, 0.9878, 0.9968], ["O", "1a", 0.6519, 0.671, 0.7407], ["O", "1a", 0.6602, 0.6735, 0.238], ["O", "1a", 0.6757, 0.1778, 0.2261], ["O", "1a", 0.68, 0.1898, 0.7816], ["O", "1a", 0.739, 0.8963, 0.4981], ["O", "1a", 0.8293, 0.3618, 0.4955], ["O", "1a", 0.9733, 0.4567, 0.9977]], "relaxed_in": "r²SCAN+U (U = 2.3 eV on Co)", "starting_structure": "a calculated one from the Materials Project"}, "ground_state": {"method": "r²SCAN+U", "program": "dft", "energy_above_hull_meV_per_atom": 18}, "notes_on_the_results": {"notes": ["By their coarse meshes of k-points, the list's energies can be several meV off.", "The crystal's relaxation began in space group Cm with 26 atoms in the primitive cell, and didn't keep that symmetry.", "Spins are opposed in all of the Co2–Co8 pairs at 3.05 Å and in all of the Co2–Co3 pairs at 3.05 Å.", "This is the lowest state found from 54 collinear starts. The list's distances and energies, per Co, are from rougher runs with fewer k-points, on the structure relaxed from parallel spins. With the two compared states relaxed and with the full k-points, this state lies 73 meV per Co below parallel spins. The list leaves out further states, from −64 up.", "The electrons with a U may settle in several states, and this is the lowest that a search found in this cell. The orbitals with a U have less symmetry than the starting structure, and the atoms were free to follow."]}}